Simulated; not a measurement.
{"formula": "RuSi", "space_group": "P2_13", "property": "a dopant's or impurity's charge states, levels and formation energy", "of": {"defect": "interstitial Fe"}, "series": ["Guests between the atoms in RuSi (P2_13)", "Fe between the atoms in different crystals"], "results": {"r²SCAN": {"method": {"name": "r²SCAN supercell at one k-point, searched from several starting structures in PBEsol, corrected for its size, and set against HSE06's band edges, with the energies of the states that are stable or nearly so from a larger supercell of 160 atoms at four k-points", "program": "VASP 6.6.1 for the supercells and the alignment of the band edges, and our DFT code for the host's permittivities, gap in HSE06 and competing phases, with our own scripts for the search, the relaxations and the size correction", "known_error": "As it's run here, against 10 measured levels of interstitials (all in Si or Ge), this method was 0.08 eV off on average, or 7% of the gap (18% at worst), where guessing mid-gap is 27% off. Any that it didn't find in the gap (2) count as at its edge. That passed our mark. For impurities of all sorts it missed our pass mark in Ge, since it lacked over a fifth of the levels and it often mistook the change from one guest to another: 29 levels were 24% of the gap off on average, and mostly too high. The tests of the method as it's run here weren't blind: the calculation, and our rules for which values count, were refined after results on those cases had been seen, though nothing was fitted to them. Formation energies were checked only for 8 interstitial 3d metals in Si, and were 0.43 eV (16%) from measured ones on average, and mostly too low.", "formation_energies": "They are VASP's, all lowered by 0.06 eV, which is our DFT code's difference from it on single points at a charge of +1, each with its own elements. That is because VASP's PAW files here are lighter."}, "values": {"host_band_gap_in_HSE06_eV": 0.74, "stable_charges": [2, 1, 0, -1, -2], "transition_levels": [{"charges": "+2/+1", "above_valence_band_eV": 0.19, "below_conduction_band_eV": 0.55}, {"charges": "+1/0", "above_valence_band_eV": 0.47, "below_conduction_band_eV": 0.27}, {"charges": "0/-1", "above_valence_band_eV": 0.56, "below_conduction_band_eV": 0.18}, {"charges": "-1/-2", "above_valence_band_eV": 0.7, "below_conduction_band_eV": 0.04}], "formation_energy_with_fermi_level_at_valence_band_top_eV": {"+2": 3.51, "+1": 3.7, "0": 4.17, "-1": 4.73, "-2": 5.43, "-3": 6.48, "-4": 7.13}, "formation_energy_with_fermi_level_in_mid_gap_eV": 4.07, "growth_for_these_energies": {"favours_the_defect": "most", "chemical_potentials_from_elements_at_0_K_eV": {"Fe": -0.04}, "in_equilibrium_with": ["solid Fe₃Si from our own calculations", "solid FeRu₄Si₃ from our own calculations"]}, "capture_of_a_carrier": {"check_of_the_relaxation_energy": {"method": "r²SCAN in VASP, on its own structures, corrected for each cell's size", "in_the_first_supercell_at_one_k_point_eV": 0.05, "in_160_atoms_with_four_k_points_eV": 0.05, "doubt": "With the atoms held in the first supercell, that method's carrier may be mixed with its band, so that value isn't settled."}, "charge_before": 0, "captures": "hole", "zero_phonon_line_eV": 0.47, "relaxation_energy_eV": null, "mean_phonon_energy_meV": null, "huang_rhys_factor": null, "classical_barrier_to_nonradiative_capture_eV": null, "emission_peak_if_radiative_eV": null, "emission_width_at_300_K_eV": null}}, "bader_charges": {"method": "Bader's partition of r²SCAN's density in our DFT code, on VASP's structures and spins, in units of e. They are usually much smaller than formal charges.", "by_the_cell's_charge": {"+2": {"guest": -1.18, "nearest_neighbours": [{"element": "Ru", "count": 3, "mean_charge": -0.65, "in_the_perfect_crystal": -0.77}, {"element": "Si", "count": 3, "mean_charge": 1.11, "in_the_perfect_crystal": 0.77}]}, "+1": {"guest": -0.98, "nearest_neighbours": [{"element": "Ru", "count": 1, "mean_charge": -0.8, "in_the_perfect_crystal": -0.77}, {"element": "Si", "count": 3, "mean_charge": 1.02, "in_the_perfect_crystal": 0.77}]}, "0": {"guest": -1.1, "nearest_neighbours": [{"element": "Ru", "count": 1, "mean_charge": -0.85, "in_the_perfect_crystal": -0.77}, {"element": "Si", "count": 3, "mean_charge": 1.03, "in_the_perfect_crystal": 0.77}]}, "−1": {"guest": -1.1, "nearest_neighbours": [{"element": "Ru", "count": 1, "mean_charge": -0.87, "in_the_perfect_crystal": -0.77}, {"element": "Si", "count": 3, "mean_charge": 1.01, "in_the_perfect_crystal": 0.77}]}, "−2": {"guest": -1.25, "nearest_neighbours": [{"element": "Ru", "count": 1, "mean_charge": -0.88, "in_the_perfect_crystal": -0.77}, {"element": "Si", "count": 3, "mean_charge": 1.01, "in_the_perfect_crystal": 0.77}]}}}, "second_code": {"method": "Our DFT code repeated the stable states in r²SCAN as single points on VASP's structures and spins, with its own PAW files and its own energies of the elements. It then searched each for a lower electronic state, with the spin free and the atoms held. The structures, the band edges, any change in a larger supercell and any hydrogen-like estimate are taken from the first calculation, so those aren't checked.", "levels_above_valence_band": {"(+2/+1)": {"VASP_eV": 0.19, "dft_eV": 0.17, "difference_as_percent_of_the_gap": -2.4}, "(+1/0)": {"VASP_eV": 0.47, "dft_eV": 0.48, "difference_as_percent_of_the_gap": 0.8}, "(0/−1)": {"VASP_eV": 0.56, "dft_eV": 0.55, "difference_as_percent_of_the_gap": -1.5}, "(−1/−2)": {"VASP_eV": 0.7, "dft_eV": 0.71, "difference_as_percent_of_the_gap": 2.0}}, "formation_energy_from_the_elements_in_mid_gap": {"VASP_eV": 4.09, "dft_eV": 4.03, "difference_as_percent": -1.5}, "search_by_charge": {"+2": "It found no state more than 0.05 eV lower.", "+1": "It found no state more than 0.05 eV lower.", "0": "It found no state more than 0.05 eV lower.", "−1": "It found no state more than 0.05 eV lower.", "−2": "It found no state more than 0.05 eV lower."}}}, "HSE06": {"method": {"name": "HSE06 supercell at one k-point, with the atoms relaxed from where r²SCAN left them after a search in PBEsol, and also from where the other hybrid did, and corrected for its size, with r²SCAN's changes of energy in a larger supercell of 160 atoms at four k-points", "program": "Our DFT code, after the semilocal runs in VASP 6.6.1, with our own scripts for the search, the relaxations and the size correction", "known_error": "As it's run here, against 9 measured levels of interstitials (all in Si or Ge), this method was 0.13 eV off on average, or 12% of the gap (28% at worst), where guessing mid-gap is 26% off. Any that it didn't find in the gap (2) count as at its edge. That missed our pass mark, since it lacked over a fifth of the levels. It gave no value for 1 more. For impurities of all sorts it missed our pass mark in Ge, since it lacked over a fifth of the levels and it often mistook the change from one guest to another: 30 levels were 24% of the gap off on average, and mostly too high. The tests of the method as it's run here weren't blind: the calculation, and our rules for which values count, were refined after results on those cases had been seen, though nothing was fitted to them."}, "values": {"host_band_gap_eV": 0.74, "stable_charges": null, "transition_levels": [{"charges": "+1/0", "above_valence_band_eV": 0.34, "below_conduction_band_eV": 0.4}, {"charges": "0/-1", "above_valence_band_eV": 0.55, "below_conduction_band_eV": 0.2}], "capture_of_a_carrier": {"charge_before": 1, "captures": "electron", "zero_phonon_line_eV": 0.4, "relaxation_energy_eV": 0.09, "mean_phonon_energy_meV": null, "huang_rhys_factor": null, "classical_barrier_to_nonradiative_capture_eV": null, "emission_peak_if_radiative_eV": 0.31, "emission_width_at_300_K_eV": 0.16}}}, "DD-RSH-CAM": {"method": {"name": "DD-RSH-CAM supercell at one k-point, with the atoms relaxed from where r²SCAN left them after a search in PBEsol, and also from where the other hybrid did, and corrected for its size, with r²SCAN's changes of energy in a larger supercell of 160 atoms at four k-points", "program": "Our DFT code, after the semilocal runs in VASP 6.6.1, with our own scripts for the search, the relaxations and the size correction", "known_error": "As it's run here, against 9 measured levels of interstitials (all in Si or Ge), this method was 0.23 eV off on average, or 20% of the gap (54% at worst), and mostly too high, where guessing mid-gap is 26% off. Any that it didn't find in the gap (2) count as at its edge. That missed our pass mark, since it lacked over a fifth of the levels. It gave no value for 1 more. For impurities of all sorts it missed our pass mark in Ge, since it lacked over a fifth of the levels and it often mistook the change from one guest to another: 30 levels were 23% of the gap off on average, and mostly too high. The tests of the method as it's run here weren't blind: the calculation, and our rules for which values count, were refined after results on those cases had been seen, though nothing was fitted to them."}, "values": {"host_band_gap_eV": 0.47, "stable_charges": null, "transition_levels": [{"charges": "+1/0", "above_valence_band_eV": 0.16, "below_conduction_band_eV": 0.3}, {"charges": "0/-1", "above_valence_band_eV": 0.34, "below_conduction_band_eV": 0.13}], "capture_of_a_carrier": {"charge_before": 1, "captures": "electron", "zero_phonon_line_eV": 0.3, "relaxation_energy_eV": null, "mean_phonon_energy_meV": null, "huang_rhys_factor": null, "classical_barrier_to_nonradiative_capture_eV": null, "emission_peak_if_radiative_eV": null, "emission_width_at_300_K_eV": null}}}}, "agreement": "This defect has no settled list of stable charges in HSE06 or DD-RSH-CAM, so the functionals aren't compared on those, or on whether it has donor or acceptor levels. Of the levels that can be compared, (+1/0) differs most: r²SCAN, HSE06 and DD-RSH-CAM put it 64%, 46% and 34% of the way up their gaps, and differ by 30% of the gap. These results aren't independent: the hybrids start from r²SCAN's structures and spins, or from each other's, and try no other charge, and r²SCAN takes HSE06's band edges. At a charge of +2 their spins differ, with a net moment of 0 μB in r²SCAN, 4 μB in HSE06 and 4 μB in DD-RSH-CAM. At a charge of 0 their spins differ, with a net moment of 2 μB in r²SCAN, 4 μB in HSE06 and 4 μB in DD-RSH-CAM. At a charge of −1 their spins differ, with a net moment of 1 μB in r²SCAN, 3 μB in HSE06 and 3 μB in DD-RSH-CAM.", "formation_energy_from_the_elements_in_mid_gap": {"about": "The guest comes from its element at 0 K, and any atom that it replaces returns to its own, so no compound limits their chemical potentials. The Fermi level is in the middle of HSE06's gap, and each method has its own lowest charge there. The elements have r²SCAN's structures and magnetic orders in each method, but for weak moments and moves worth under 0.05 eV, and any change that r²SCAN found in a larger supercell is added in each. Unless it's noted otherwise, the r²SCAN and rev-vdW-DF2 values are VASP's, shifted by our DFT code's difference from it on single points in r²SCAN. The HSE06 value comes from the same code and supercells as its levels, with no dispersion forces. The rev-vdW-DF2 value comes from single points in VASP on r²SCAN's structures and spins, at each charge within 0.5 eV of the lowest in r²SCAN. HSE06's and rev-vdW-DF2's formation energies haven't been checked against measurements.", "r²SCAN": {"program": "VASP, shifted towards our DFT code", "charge": 1, "energy_eV": 4.03}, "HSE06": {"no_value": "It isn't settled in this method."}, "rev-vdW-DF2": {"program": "VASP, shifted towards our DFT code", "charge": 1, "energy_eV": 3.74}, "agreement": {"on_the_sign": "they agree", "spread_eV": 0.29, "spread_as_percent_of_the_mean_size": 7}}, "explaining_quantities": {"about": "These are for the first supercell, and the charges that came out stable, except those whose energy is only an estimate. Each functional relaxes from the last one's structure, and stops once it's predicted to gain under 8 meV more (16 in r²SCAN, after its first step), so distances may be a few hundredths of an Å off its own minimum, or still the last one's. One k-point can split bonds that should be equal, by as much as 6% for a soft centre in a narrow gap, and so a splitting of that size doesn't show a real distortion. A guest's move off its site may be false too. Orbitals are Kohn–Sham ones at the supercell's one k-point, which misses the band edges, and count from that functional's own valence-band top with no correction for the cell's charge, so they aren't transition levels. The nearest atoms needn't all be bonded.", "host_band_edges_on_r²SCAN's_structure_with_the_mean_potentials_aligned": {"r²SCAN": {"valence_band_top_eV": 0.0, "conduction_band_bottom_eV": 0.29}, "HSE06": {"valence_band_top_eV": -0.31, "conduction_band_bottom_eV": 0.43}}, "host_static_permittivity_in_r²SCAN_principal_values": [49.6, 49.6, 49.6], "r²SCAN": {"moments_and_shares": "within VASP's atomic spheres", "by_charge": {"+2": {"nearest_atoms_Å": {"Si": [2.05, 2.06, 2.08], "Ru": [2.29, 2.5, 2.5, 2.51]}, "largest_move_of_a_host_atom_Å": 0.4, "the_cell's_moment_μB": 0, "highest_filled_orbital": {"eV": -0.04, "percent_on_the_guest": 11}, "lowest_empty_orbital": {"eV": 0.14, "percent_on_the_guest": 10}}, "+1": {"nearest_atoms_Å": {"Si": [2.07, 2.07, 2.08], "Ru": [2.28, 2.53, 2.54, 2.54]}, "largest_move_of_a_host_atom_Å": 0.4, "the_cell's_moment_μB": 3, "moment_on_the_guest_μB": 1.66, "highest_filled_orbital": {"eV": -0.03, "percent_on_the_guest": 7}, "lowest_empty_orbital": {"eV": 0.18, "percent_on_the_guest": 0}}, "0": {"nearest_atoms_Å": {"Si": [2.06, 2.06, 2.08], "Ru": [2.26, 2.56, 2.56, 2.56]}, "largest_move_of_a_host_atom_Å": 0.4, "the_cell's_moment_μB": 2, "moment_on_the_guest_μB": 1.28, "highest_filled_orbital": {"eV": 0.09, "percent_on_the_guest": 14}, "lowest_empty_orbital": {"eV": 0.2, "percent_on_the_guest": 0}}, "-1": {"nearest_atoms_Å": {"Si": [2.06, 2.06, 2.08], "Ru": [2.25, 2.55, 2.57]}, "largest_move_of_a_host_atom_Å": 0.41, "the_cell's_moment_μB": 1, "moment_on_the_guest_μB": 1.27, "highest_filled_orbital": {"eV": 0.11, "percent_on_the_guest": 4}, "lowest_empty_orbital": {"eV": 0.24, "percent_on_the_guest": 1}}, "-2": {"nearest_atoms_Å": {"Si": [2.06, 2.06, 2.07], "Ru": [2.2]}, "largest_move_of_a_host_atom_Å": 0.43, "the_cell's_moment_μB": 0, "highest_filled_orbital": {"eV": 0.09, "percent_on_the_guest": 10}, "lowest_empty_orbital": {"eV": 0.28, "percent_on_the_guest": 1}}}}, "HSE06": {"moments_and_shares": "Hirshfeld's and Voronoi's, in our DFT code", "by_charge": {"+1": {"is_settled": false, "nearest_atoms_Å": {"Si": [2.09, 2.1, 2.1], "Ru": [2.44, 2.44, 2.46, 2.47]}, "largest_move_of_a_host_atom_Å": 0.39, "the_cell's_moment_μB": 3, "moment_on_the_guest_μB": 2.32, "highest_filled_orbital": {"eV": -0.14, "percent_on_the_guest": 2}, "lowest_empty_orbital": {"eV": 0.62, "percent_on_the_guest": 0}}, "0": {"is_settled": false, "nearest_atoms_Å": {"Si": [2.09, 2.1, 2.1], "Ru": [2.43, 2.44, 2.46, 2.51]}, "largest_move_of_a_host_atom_Å": 0.39, "the_cell's_moment_μB": 4, "moment_on_the_guest_μB": 2.33, "highest_filled_orbital": {"eV": 0.0, "percent_on_the_guest": 0}, "lowest_empty_orbital": {"eV": 0.72, "percent_on_the_guest": 0}}, "-1": {"is_settled": false, "nearest_atoms_Å": {"Si": [2.1, 2.1, 2.1], "Ru": [2.43, 2.43, 2.44, 2.53]}, "largest_move_of_a_host_atom_Å": 0.39, "the_cell's_moment_μB": 3, "moment_on_the_guest_μB": 2.35, "highest_filled_orbital": {"eV": 0.11, "percent_on_the_guest": 0}, "lowest_empty_orbital": {"eV": 0.75, "percent_on_the_guest": 1}}, "-3": {"is_settled": false, "nearest_atoms_Å": {"Si": [2.11, 2.11, 2.11], "Ru": [2.42, 2.44, 2.44, 2.56]}, "largest_move_of_a_host_atom_Å": 0.41, "the_cell's_moment_μB": 1, "moment_on_the_guest_μB": 2.35, "highest_filled_orbital": {"eV": 0.25, "percent_on_the_guest": 0}, "lowest_empty_orbital": {"eV": 0.79, "percent_on_the_guest": 1}}}}, "DD-RSH-CAM": {"moments_and_shares": "Hirshfeld's and Voronoi's, in our DFT code", "by_charge": {"+1": {"is_settled": false, "nearest_atoms_Å": {"Si": [2.12, 2.12, 2.12], "Ru": [2.4, 2.41, 2.42, 2.53]}, "largest_move_of_a_host_atom_Å": 0.41, "the_cell's_moment_μB": 3, "moment_on_the_guest_μB": 2.69, "highest_filled_orbital": {"eV": -0.08, "percent_on_the_guest": 3}, "lowest_empty_orbital": {"eV": 0.33, "percent_on_the_guest": 0}}, "0": {"is_settled": false, "nearest_atoms_Å": {"Si": [2.11, 2.12, 2.12], "Ru": [2.42, 2.43, 2.44, 2.52]}, "largest_move_of_a_host_atom_Å": 0.4, "the_cell's_moment_μB": 4, "moment_on_the_guest_μB": 2.67, "highest_filled_orbital": {"eV": -0.04, "percent_on_the_guest": 0}, "lowest_empty_orbital": {"eV": 0.42, "percent_on_the_guest": 0}}, "-1": {"is_settled": false, "nearest_atoms_Å": {"Si": [2.12, 2.13, 2.13], "Ru": [2.41, 2.42, 2.42, 2.55]}, "largest_move_of_a_host_atom_Å": 0.41, "the_cell's_moment_μB": 3, "moment_on_the_guest_μB": 2.69, "highest_filled_orbital": {"eV": 0.05, "percent_on_the_guest": 0}, "lowest_empty_orbital": {"eV": 0.46, "percent_on_the_guest": 1}}, "-3": {"is_settled": false, "nearest_atoms_Å": {"Si": [2.13, 2.13, 2.14], "Ru": [2.41, 2.43, 2.43, 2.59]}, "largest_move_of_a_host_atom_Å": 0.43, "the_cell's_moment_μB": 1, "moment_on_the_guest_μB": 2.69, "highest_filled_orbital": {"eV": 0.18, "percent_on_the_guest": 1}, "lowest_empty_orbital": {"eV": 0.52, "percent_on_the_guest": 1}}}}}, "structure": {"host": {"relaxed_in": "r²SCAN", "relaxed_by": "our DFT code", "cell": {"a": 4.705}, "sites": [["Ru", "4a", 0.1206, 0.1206, 0.1206], ["Si", "4a", 0.4124, 0.4124, 0.4124]], "starting_structure": "a calculated one from the Materials Project"}, "defect_in_r²SCAN": {"supercell_vectors_Å": [[0.0, -4.705, -9.41], [-9.41, 0.0, 4.705], [-4.705, 9.41, 0.0]], "the_16_nearest_atoms_from_the_guest_by_charge_Å": {"+2": [["Si", -0.26, -1.33, -1.54], ["Si", 1.53, -0.21, 1.36], ["Si", -1.35, 1.55, 0.27], ["Ru", -1.36, -1.27, 1.34], ["Ru", 2.25, -0.09, -1.08], ["Ru", -0.13, 1.11, -2.24], ["Ru", 1.07, 2.27, 0.13], ["Ru", 1.13, -2.46, 0.14], ["Ru", -2.48, -0.11, -1.14], ["Ru", -0.15, 1.16, 2.5], ["Si", -1.13, -3.42, 0.3], ["Si", 2.09, 2.14, -2.09], ["Si", -0.32, -1.08, 3.5], ["Si", -3.51, -0.25, 1.1], ["Si", 3.6, 1.29, 0.27], ["Si", 1.25, -0.24, -3.62]], "+1": [["Si", 1.56, -0.22, 1.34], ["Si", -0.24, -1.32, -1.57], ["Si", -1.35, 1.56, 0.25], ["Ru", -1.34, -1.29, 1.32], ["Ru", 1.1, 2.28, 0.1], ["Ru", 2.28, -0.07, -1.12], ["Ru", -0.11, 1.11, -2.28], ["Ru", 1.12, -2.48, 0.14], ["Ru", -2.48, -0.13, -1.15], ["Ru", -0.16, 1.14, 2.49], ["Si", -1.12, -3.43, 0.27], ["Si", -0.31, -1.09, 3.47], ["Si", 2.09, 2.12, -2.11], ["Si", -3.49, -0.27, 1.08], ["Si", 3.61, 1.29, 0.25], ["Si", 1.27, -0.25, -3.64]], "0": [["Si", -0.19, -1.28, -1.6], ["Si", 1.59, -0.16, 1.3], ["Si", -1.31, 1.6, 0.21], ["Ru", -1.34, -1.25, 1.32], ["Ru", 1.11, 2.3, 0.08], ["Ru", 2.3, -0.04, -1.13], ["Ru", -0.08, 1.15, -2.29], ["Ru", 1.17, -2.47, 0.11], ["Ru", -2.48, -0.1, -1.18], ["Ru", -0.14, 1.19, 2.49], ["Si", -1.08, -3.38, 0.26], ["Si", -0.28, -1.04, 3.45], ["Si", -3.47, -0.23, 1.06], ["Si", 2.12, 2.17, -2.12], ["Si", 3.64, 1.34, 0.23], ["Si", 1.3, -0.21, -3.66]], "-1": [["Si", 1.6, -0.15, 1.29], ["Si", -0.19, -1.27, -1.61], ["Si", -1.31, 1.6, 0.21], ["Ru", -1.35, -1.25, 1.3], ["Ru", 1.12, 2.29, 0.05], ["Ru", 2.3, -0.06, -1.15], ["Ru", -0.07, 1.14, -2.31], ["Ru", 1.17, -2.47, 0.09], ["Ru", -2.47, -0.1, -1.19], ["Ru", -0.15, 1.17, 2.49], ["Si", -1.08, -3.39, 0.24], ["Si", -0.28, -1.05, 3.43], ["Si", -3.47, -0.23, 1.05], ["Si", 2.13, 2.16, -2.15], ["Si", 3.63, 1.34, 0.21], ["Si", 1.31, -0.21, -3.68]], "-2": [["Si", 1.65, 0.07, -1.23], ["Si", -0.15, 1.25, 1.63], ["Si", -1.24, -1.65, -0.12], ["Ru", -1.3, 1.25, -1.25], ["Ru", -0.05, -1.17, 2.3], ["Ru", 2.31, -0.01, 1.19], ["Ru", 1.18, -2.33, 0.0], ["Ru", -0.1, -1.23, -2.46], ["Ru", 1.23, 2.47, -0.08], ["Ru", -2.48, 0.06, 1.23], ["Si", -0.25, 1.01, -3.38], ["Si", -1.04, 3.38, -0.21], ["Si", -3.44, 0.23, -1.01], ["Si", 2.15, -2.19, 2.2], ["Si", 1.31, 0.18, 3.7], ["Si", 3.69, -1.38, -0.16]]}}}, "notes": {"on all the methods": ["Charges from +4 to −4 were calculated, in a supercell of 72 atoms whose images lie 10.5 Å apart. There, at one mean-value k-point, away from Γ, VASP relaxed 144 defect structures with PBEsol, and then, with r²SCAN, the best at each charge that the defect held. A relaxation stops, often at its first step in the second functional, once it is predicted to gain under 4 meV more in the first or 8 meV in the second (16 after its first step), and that gain is counted. One that runs out of steps may have up to 50 meV left. The size correction (after Kumagai and Oba) uses a static permittivity of 50. Across a direct gap of only 0.43 eV that permittivity may be too large, and so the correction too small. Of the structures in PBEsol, 84 began from random places, at charges of +2, +1, 0, −1, −2, −3 and −4, and 23 of these came to no usable end. Where PBEsol left other forms near the best there, the lowest few were relaxed in r²SCAN too. Last, three in PBEsol began from the best structure of a nearby charge. That stage, with its finds carried to nearby charges, lowered the first supercell's own state by 0.37 eV at −2 and 0.39 eV at −4. Afterwards the best structure was relaxed again in r²SCAN with another net moment: 2 μB at +2, 4 μB at +2, 3 μB at +1, 4 μB at 0, 3 μB at −1, 5 μB at −1, 2 μB at −2 and 2 μB at −4. Such starting structures were picked by the spins that a hybrid or a second code had found in a first pass, by close d orbitals, or by the next charge's new spin. That gave a lower state, in the first supercell by 0.09 eV at +1 (from 1 to 3 μB). With 4 μB at +2, 5 μB at −1 and 2 μB at −4 it came to no usable end. With 4 μB at 0 it is lower in the first supercell but higher in the larger one, and isn't counted.", "Only its likeliest places and some random ones were calculated, so a lower one may have been missed.", "A guest that takes a host atom's site, and leaves that atom between the others, can count as this defect too, but the search often misses such forms. The values aren't compared with those of the two as separate defects, which may cost less.", "Only the nearest neighbours are listed, so longer bonds may be left out.", "Every value leaves out spin–orbit coupling, which in r²SCAN narrows the host's gap by 0.07 eV (25%).", "The host was relaxed with its symmetry kept. On a coarser k-mesh that both codes took, VASP's gap with the supercell's PAW files differs from our DFT code's in HSE06 by −0.002 eV (−0.3%), and in DD-RSH-CAM by −0.002 eV (−0.4%).", "DD-RSH-CAM's share of exact exchange comes from the electronic permittivity in r²SCAN, and wasn't made self-consistent. Fitted to the screening in the random-phase approximation on r²SCAN's bands, its inverse range is 1.54 Å⁻¹.", "The search can still miss a lower structure. In 91 settled defects of a random sample, twelve further random starting structures at each charge that they held lowered the least energy at some Fermi level by over 0.1 eV in 11, in r²SCAN's first supercell. The median of those falls was 0.4 eV (17% of the gap), and the largest 1.9 eV. Counting unstable charges too, 27 of 424 states fell by over 0.1 eV. This record's values include no such further random structures.", "At a charge of −2 and −4, the stage with random starts replaced the search's earlier state, for a gain of under 0.5 eV. That earlier state didn't go on to any larger supercell or hybrid, where it could be the lower. ", "To scale any error here, 0.1 eV is 13% of this crystal's gap in HSE06. The tests and other runs of ours that the methods' notes cite mostly used earlier builds of the programs."], "on r²SCAN": ["At a charge of 0, HSE06's search found another spin lower, by up to 0.31 eV. That may not have been run or counted in r²SCAN, so its energy there may be too high, and a level wrong or missing.", "Aligned by the mean electrostatic potential, HSE06's valence-band top lies 0.31 eV below r²SCAN's, and its conduction-band bottom 0.14 eV above r²SCAN's, whose gap is 0.29 eV with the supercell's settings. Unless it is said below, a deep level stays put while those edges move, so its depth changes by that edge's shift.", "With r²SCAN, VASP also relaxed the states that are stable or nearly so in a larger supercell, of 160 atoms whose images lie 14.1 Å apart, and corrected them likewise. That changed their energies by −0.05 eV at +2, −0.04 eV at +1, −0.01 eV at 0, +0.03 eV at −1, +0.13 eV at −2 and +0.13 eV at −4. In that cell they and the perfect crystal were last relaxed with four k-points in place of one, which by itself changed their energies by up to 0.03 eV, except that a state with a trapped or a widely spread carrier kept one, and takes that change from a state without it. The results include those changes, while the structures and the relaxation that follows a capture are the first cell's. Any other charge takes the change of the nearest one that was repeated. Counting from the valence-band top, the first cell alone gave (+2/+1) at 0.18 eV; (+1/0) at 0.45 eV; (0/−1) at 0.51 eV; (−1/−2) at 0.60 eV. A still larger cell might move (−1/−2) by up to as much again, either way.", "At a charge of +2, it has 3 Si at 2.06 Å and 3 Ru at 2.29 to 2.50 Å. At a charge of +1, with three unpaired electrons and 51% of the atoms' spin on one Fe, it has 3 Si at 2.07 Å and 1 Ru at 2.28 Å. At a charge of 0, with two unpaired electrons and 54% of the atoms' spin on one Fe, it has 3 Si at 2.06 Å and 1 Ru at 2.26 Å. At a charge of −1, with one unpaired electron and 46% of the atoms' spin on one Fe, it has 3 Si at 2.07 Å and 1 Ru at 2.25 Å. At a charge of −2, it has 3 Si at 2.06 Å and 1 Ru at 2.20 Å.", "From its element at 0 K, whatever else that would form, it costs 0.04 eV less.", "At a charge of 0 the defect can capture a hole from the valence-band top, which frees 0.47 eV. The atoms then move, by 0.9 amu^½ Å in mass-weighted distance. Any error in HSE06's gap passes into these energies. With the atoms held, the captured hole's level lies near its band as the supercell's own run has that, which needn't be at the edge from which these energies count. So it may be mixed with that band's states, which would weaken the forces, and the relaxation energy, the phonons' energy, the Huang–Rhys factor, the barrier and any emission aren't settled. This isn't the light of a transition within Fe's own d or f shells, which wasn't calculated. In our tests of an earlier version of this method in GaN, emission peaks were 0.15 to 0.9 eV too low, or 4 to 26% of its gap.", "Where Fe has a partly filled d or f shell, its levels are less sure, since r²SCAN misplaces such a shell. The spin isn't settled, since in the first supercell, with one unpaired electron the charge of +1 lies only about 0.09 eV higher than with three; and with no unpaired electrons the charge of 0 lies only about 0.11 eV higher than with two; and with three unpaired electrons the charge of −1 lies only about 0.12 eV higher than with one. That near the valence-band top, and at so high a charge, (+2/+1) may not lie in the gap at all, given the error of the correction for the cell's size. That near the conduction-band bottom, and at so high a charge, (−1/−2) may not lie in the gap at all, given the error of the correction for the cell's size.", "With the Fermi level at the valence-band top, the formation energy is 6.18 eV at a charge of +4 and 6.61 eV at +3. By these runs those charges are never stable, and in a larger cell the defect may not keep them.", "At a charge of −3 and −4, where it isn't stable, the last carriers may be the band's own, which only so small a cell holds near the defect. The level (+2/+1) lies inside r²SCAN's own valence band, and would leave the gap if it moved with that edge to HSE06's. The level (−1/−2) lies inside r²SCAN's own conduction band, and would leave the gap if it moved with that edge to HSE06's. The charges 0 and −1 are stable by 0.07 eV at most, which is within this method's error, so they may not all be stable.", "The chemical potentials rest on energies at 0 K in r²SCAN, by our DFT code, of the elements, the host and any competing phases, each relaxed within its symmetry and searched for lower magnetic states in small cells. Those phases were picked from lists of known and predicted crystals by earlier calculations and learned potentials' estimates, so one may have been missed. Unmeasured cells that seem to be only the host with a little of the guest weren't counted.", "The potentials depend on a compound of which our lists have no measured structure. If it isn't really so stable, the defect would usually cost less."], "on HSE06": ["Our DFT code then relaxed the perfect cell and 19 of the defect's structures in HSE06, on the same lattice. The perfect cell's atoms moved by up to 0.02 Å, which gained 0.09 eV, and the defect's structures were given the same moves beforehand. The valence-band top and the gap of 0.74 eV are HSE06's by our DFT code for the crystal's own cell, whose atoms were relaxed likewise, but on a k-mesh and with its symmetry kept. That hardly changed the gap.", "A charge of −3 isn't counted, since its last carriers may belong to the host, and stay near the defect only in so small a cell. But it may be a real state of the defect.", "At each structure's end our DFT code searched for a lower electronic state, with the net spin free. The atoms were held in that search, so it can miss a state that is lower only once they have moved. At a charge of +4 it found a state 0.53 eV lower, with a net moment of 2.0 μB, which isn't counted, since a carrier is in a band or a wide orbital there, which gains too much by exchange with itself in so small a cell. At a charge of 0 the state that counts is that search's, with four unpaired electrons, and lies 0.31 eV below the state with two unpaired electrons from which the search began, which is part of its gain on relaxing. At a charge of −4 the state that counts is that search's, with opposed moments and no net spin, and lies 0.57 eV below the state with no net spin from which the search began, which is part of its gain on relaxing.", "At a charge of +2 the defect was also relaxed from the structure and spin that it has in DD-RSH-CAM, which gave the state that counts, whose gain on relaxing is from there. At a charge of 0 the defect was also relaxed from the structure and spin that it has in DD-RSH-CAM, which gave no clearly lower state that it holds tightly. At a charge of −1 the defect was also relaxed from the structure and spin that it has in DD-RSH-CAM, which gave the state that counts, whose gain on relaxing is from there. At a charge of −2 the defect was also relaxed from the structure and spin that it has in DD-RSH-CAM, which gave the state that counts, whose gain on relaxing is from there. At a charge of −3 the defect was also relaxed from the structure and spin that it has in DD-RSH-CAM, which gave the state that counts, whose gain on relaxing is from there.", "With r²SCAN, VASP also relaxed the states that are stable or nearly so in a larger supercell, of 160 atoms whose images lie 14.1 Å apart, and corrected them likewise. That changed their energies by −0.05 eV at +2, −0.04 eV at +1, −0.01 eV at 0, +0.03 eV at −1, +0.13 eV at −2 and +0.13 eV at −4. In that cell they and the perfect crystal were last relaxed with four k-points in place of one, which by itself changed their energies by up to 0.03 eV, except that a state with a trapped or a widely spread carrier kept one, and takes that change from a state without it. HSE06 wasn't run in that cell, and its energies at those charges are given the same changes. A still larger cell might move a level by up to as much again, either way. Any other charge takes the change of the nearest one that was repeated.", "As the Fermi level rises through the gap, the defect's charge seems to go from +1 to 0, then −1, then −3. (+1/0) lies 0.34 eV above the valence-band top and 0.40 eV below the conduction-band bottom. (0/−1) lies 0.55 eV above the valence-band top and 0.20 eV below the conduction-band bottom. (−1/−3) isn't settled, and came out 0.64 eV above the valence-band top and 0.10 eV below the conduction-band bottom. It takes more than one electron at once, but there the charge −2 lies 0.05 eV higher, so near that a negative U isn't shown.", "Counting from the valence-band top, the study from r²SCAN's energies, in the same gap, has (+2/+1) at 0.19 eV; (+1/0) at 0.47 eV; (0/−1) at 0.56 eV; (−1/−2) at 0.70 eV.", "At a charge of +1, with three unpaired electrons and 73% of the atoms' spin on one Fe, it has 3 Si at 2.09 Å and 4 Ru at 2.44 to 2.47 Å. At a charge of 0, with four unpaired electrons and 55% of the atoms' spin on one Fe, it has 3 Si at 2.10 Å and 4 Ru at 2.43 to 2.51 Å. At a charge of −1, with three unpaired electrons and 48% of the atoms' spin on one Fe, it has 3 Si at 2.10 Å and 4 Ru at 2.43 to 2.53 Å. At a charge of −3, with one unpaired electron and 37% of the atoms' spin on one Fe, it has 3 Si at 2.11 Å and 4 Ru at 2.42 to 2.56 Å.", "In HSE06 some of the charge is in a band at a charge of +3, so that state is left out.", "The defect's own relaxation in HSE06 gained 0.08 eV at +4, 0.07 eV at +2, 0.16 eV at +1, 0.41 eV at 0, 0.03 eV at −1, 0.04 eV at −2, 0.04 eV at −3 and 0.69 eV at −4.", "At a charge of +1 the defect can capture an electron from the conduction-band bottom, which frees 0.40 eV. The atoms then move, by 1.4 amu^½ Å in mass-weighted distance, and give 0.09 eV to phonons, so the emission peaks at 0.31 eV. They relax too little within the cell for the phonons' energy to be told from noise, but by a classical estimate the band is 0.16 eV wide at half its height at 300 K. As it came, that energy is 30 meV, for a Huang–Rhys factor of 3.0, which is only for information. The two states' parabolas cross 0.26 eV up, which is the classical barrier to capture without light. Any error in HSE06's gap passes into these energies. This isn't the light of a transition within Fe's own d or f shells, which wasn't calculated. With so little relaxation the barrier can't be told from noise either. This hybrid's light, as it's calculated here, wasn't checked against measurement. This capture's relaxation rests on one k-point in the first supercell, and has no usable check on more. ", "Where Fe has a partly filled d or f shell, its levels are less sure, since its starting structures and spins come from semilocal functionals, and a hybrid too can misplace such a shell. That near the conduction-band bottom, and at so high a charge, (−1/−3) may not lie in the gap at all, given the error of the correction for the cell's size.", "The charge 0 is stable by only 0.11 eV, which is within this method's error, so it may not be stable at all."], "on DD-RSH-CAM": ["Our DFT code then relaxed the perfect cell and 19 of the defect's structures in DD-RSH-CAM, on the same lattice. The perfect cell's atoms moved by up to 0.01 Å, which gained 0.03 eV, and the defect's structures were given the same moves beforehand. The valence-band top and the gap of 0.47 eV are DD-RSH-CAM's by our DFT code for the crystal's own cell, whose atoms were relaxed likewise, but on a k-mesh and with its symmetry kept. That hardly changed the gap. DD-RSH-CAM's share of exact exchange falls from 100% at short range to 3% at long range, which is the inverse of the crystal's electronic permittivity, and is half way between at 0.3 Å. Where a band edge is made of d levels whose shell isn't full, DD-RSH-CAM's gap can be far too wide: by 1 to 3 eV in the monoxides from MnO to NiO (Liu et al., 2020, J. Phys.: Condens. Matter 32, 015502). In our tests it is 0.7 eV too wide in TiO₂, whose shell is empty, and in LiCoO₂, whose cobalt has no moment, it is 6.5 eV where HSE06 gives 4.2.", "A charge of −3 isn't counted, since its last carriers may belong to the host, and stay near the defect only in so small a cell. But it may be a real state of the defect.", "At each structure's end our DFT code searched for a lower electronic state, with the net spin free. The atoms were held in that search, so it can miss a state that is lower only once they have moved. At a charge of +4 it found a state 1.76 eV lower, with a net moment of 2.0 μB, which isn't counted, since a carrier is in a band or a wide orbital there, which gains too much by exchange with itself in so small a cell. At a charge of +2 the state that counts is that search's, with four unpaired electrons, and lies 1.43 eV below the state with no net spin from which the search began, which is part of its gain on relaxing. At a charge of −2 the state that counts is that search's, with opposed moments and no net spin, and lies 1.69 eV below the state with no net spin from which the search began, which is part of its gain on relaxing. At a charge of −4 the state that counts is that search's, with two unpaired electrons, and lies 1.65 eV below the state with no net spin from which the search began, which is part of its gain on relaxing.", "At a charge of 0 the defect was also relaxed from the structure and spin that it has in HSE06, which gave the state that counts, whose gain on relaxing is from there. At a charge of −1 the defect was also relaxed from the structure and spin that it has in HSE06, which gave no clearly lower state that it holds tightly. At a charge of −2 the defect was also relaxed from the structure and spin that it has in HSE06, which gave no clearly lower state that it holds tightly. At a charge of −3 the defect was also relaxed from the structure and spin that it has in HSE06, which gave no clearly lower state that it holds tightly. At a charge of −4 the defect was also relaxed from the structure and spin that it has in HSE06, which gave no clearly lower state that it holds tightly.", "With r²SCAN, VASP also relaxed the states that are stable or nearly so in a larger supercell, of 160 atoms whose images lie 14.1 Å apart, and corrected them likewise. That changed their energies by −0.05 eV at +2, −0.04 eV at +1, −0.01 eV at 0, +0.03 eV at −1, +0.13 eV at −2 and +0.13 eV at −4. In that cell they and the perfect crystal were last relaxed with four k-points in place of one, which by itself changed their energies by up to 0.03 eV, except that a state with a trapped or a widely spread carrier kept one, and takes that change from a state without it. DD-RSH-CAM wasn't run in that cell, and its energies at those charges are given the same changes. A still larger cell might move a level by up to as much again, either way. Any other charge takes the change of the nearest one that was repeated.", "As the Fermi level rises through the gap, the defect's charge seems to go from +1 to 0, then −1, then −3. (+1/0) lies 0.16 eV above the valence-band top and 0.30 eV below the conduction-band bottom. (0/−1) lies 0.34 eV above the valence-band top and 0.13 eV below the conduction-band bottom. (−1/−3) isn't settled, and came out 0.46 eV above the valence-band top and 0.00 eV below the conduction-band bottom. It takes more than one electron at once, but there the charge −2 lies 0.08 eV higher, so near that a negative U isn't shown.", "Counting from the valence-band top, the study from r²SCAN's energies, in HSE06's gap of 0.7 eV, has (+2/+1) at 0.19 eV; (+1/0) at 0.47 eV; (0/−1) at 0.56 eV; (−1/−2) at 0.70 eV. That puts (+2/+1) 0.55 eV, (+1/0) 0.27 eV, (0/−1) 0.18 eV and (−1/−2) 0.04 eV below HSE06's conduction-band bottom.", "At a charge of +1, with three unpaired electrons and 77% of the atoms' spin on one Fe, it has 3 Si at 2.12 Å and 4 Ru at 2.40 to 2.53 Å. At a charge of 0, with four unpaired electrons and 59% of the atoms' spin on one Fe, it has 3 Si at 2.12 Å and 4 Ru at 2.42 to 2.52 Å. At a charge of −1, with three unpaired electrons and 51% of the atoms' spin on one Fe, it has 3 Si at 2.12 Å and 4 Ru at 2.41 to 2.55 Å. At a charge of −3, with one unpaired electron and 40% of the atoms' spin on one Fe, it has 3 Si at 2.13 Å and 4 Ru at 2.41 to 2.59 Å.", "In DD-RSH-CAM some of the charge is in a band at a charge of +3, so that state is left out.", "The defect's own relaxation in DD-RSH-CAM gained 0.12 eV at +4, 1.49 eV at +2, 0.32 eV at +1, 0.03 eV at 0, 0.49 eV at −1, 1.76 eV at −2, 0.63 eV at −3 and 1.73 eV at −4.", "At a charge of +1 the defect can capture an electron from the conduction-band bottom, which frees 0.30 eV. The atoms then move, by 1.3 amu^½ Å in mass-weighted distance. Any error in DD-RSH-CAM's gap passes into these energies. With the atoms held, the captured electron's level lies near its band as the supercell's own run has that, which needn't be at the edge from which these energies count. So it may be mixed with that band's states, which would weaken the forces, and the relaxation energy, the phonons' energy, the Huang–Rhys factor, the barrier and any emission aren't settled. This isn't the light of a transition within Fe's own d or f shells, which wasn't calculated. This hybrid's light, as it's calculated here, wasn't checked against measurement. This capture's relaxation rests on one k-point in the first supercell, and has no usable check on more. ", "Where Fe has a partly filled d or f shell, its levels are less sure, since its starting structures and spins come from semilocal functionals, and a hybrid too can misplace such a shell. That near the conduction-band bottom, and at so high a charge, (−1/−3) may not lie in the gap at all, given the error of the correction for the cell's size.", "The charge 0 is stable by only 0.09 eV, which is within this method's error, so it may not be stable at all."]}, "run_times": ["HSE06 single point, with a search for lower states, in our DFT code, 2 runs (72 to 73 atoms): 576 to 1,205 s each on 8 vCPUs (AMD EPYC, Intel Xeon).", "HSE06 relaxation, with a search for lower states, in our DFT code, 20 runs (72 to 73 atoms): 713 to 6,657 s each on 8 vCPUs (AMD EPYC, Intel Xeon).", "HSE06 band edges of the host in our DFT code, 2 runs (8 atoms): 11 to 20 s each on 16 vCPUs (AMD EPYC).", "HSE06 relaxation of the host's own cell in our DFT code (8 atoms): 15 s on 8 vCPUs (AMD EPYC).", "DD-RSH-CAM single point, with a search for lower states, in our DFT code, 2 runs (72 to 73 atoms): 423 to 579 s each on 8 vCPUs (AMD EPYC).", "DD-RSH-CAM relaxation, with a search for lower states, in our DFT code, 20 runs (72 to 73 atoms): 271 to 10,256 s each on 8 vCPUs (AMD EPYC, Intel Xeon).", "DD-RSH-CAM band edges of the host in our DFT code, 2 runs (8 atoms): 14 to 92 s each on 16 vCPUs (AMD EPYC, Intel Xeon).", "DD-RSH-CAM relaxation of the host's own cell in our DFT code (8 atoms): 20 s on 8 vCPUs (AMD EPYC).", "HSE06 single point of a reference in our DFT code (1 atoms): 43 s on 8 vCPUs (AMD EPYC).", "r²SCAN single point, with a search for lower states, in our DFT code, 6 runs (72 to 73 atoms): 87 to 347 s each on 8 vCPUs (AMD EPYC, Intel Xeon).", "r²SCAN single point of a reference in our DFT code (1 atoms): 4 s on 8 vCPUs (AMD EPYC)."]}